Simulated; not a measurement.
{"formula": "Cu2SiS3", "space_group": "Cc", "property": "orbital make-up of the electronic states", "method": {"name": "r²SCAN, with Löwdin's projections of the states", "program": "our DFT code", "known_error": "In our tests on 61 crystals, our DFT code and VASP agreed within 0.05 eV on a centre and 1 point on a share nine times in ten, but another choice of orbitals often changes a share by 10 to 60% of itself, and typically moves a centre by 0.1 eV, or by 0.3 for an early metal's d and 0.7 for a metal's p."}, "notes": ["Our DFT code projects the states on free atoms' orbitals, made orthogonal by Löwdin's method, and our own script averages over energy, so counts and shares are approximate.", "A shell's centre is the mean energy of the middle 80% of its filled states, over all its element's atoms, and its marks are the means around their 10% and 90% points. Its count includes its share of the bonds, so a formally empty shell has one too.", "Energies are from the valence-band top, and states are counted down to −12 eV, or −17 for Si 3p and S 3p. A shell may have gaps between its marks, so its centre is a mean and needn't be a level. Weight in a distant band can pull a mark far out, and the centre too.", "The shares of the highest filled and the lowest empty state are means over any states that are degenerate with them. Those within 0.3 eV can differ, since a flatter band nearby can outweigh that state.", "The remaining notes are on the crystal's structure and ground state.", "A crystal with this formula and space group has been made, but this one began from another, predicted structure, and needn't have the same arrangement of atoms.", "r²SCAN puts Cu's and Ag's filled d levels too high, so such a compound's gap is typically 0.6 to 1.1 eV too narrow, and can close."], "caution": "Some of these results are doubtful; see the notes after them.", "values": {"filled_shells": {"Cu 3d": {"electrons_per_atom": 9.8, "centre_eV": -1.99, "lower_mark_eV": -4.0, "upper_mark_eV": -0.8}, "Si 3p": {"electrons_per_atom": 2.2, "centre_eV": null, "lower_mark_eV": null, "upper_mark_eV": -2.6}, "S 3p": {"electrons_per_atom": 4.8, "centre_eV": -4.69, "lower_mark_eV": -7.4, "upper_mark_eV": -1.1}}, "shares_within_0.3_eV_of_the_valence_band_top_percent": {"Cu 3d": 52, "S 3p": 42, "Si 3p": 2, "the rest": 4}, "shares_within_0.3_eV_of_the_conduction_band_bottom_percent": {"S 3p": 25, "Si 3p": 21, "Cu 3d": 4, "the rest": 49}, "shares_of_the_highest_filled_state_percent": {"Cu 3d": 49, "S 3p": 44, "Si 3p": 3, "the rest": 4}, "shares_of_the_lowest_empty_state_percent": {"S 3p": 13, "Si 3p": 7, "Cu 3d": 2, "the rest": 77}}, "structure": {"cell": {"a": 6.308, "b": 11.103, "c": 6.289, "beta": 71.7}, "sites": [["Cu", "4a", -0.0003, 0.0874, -0.0027], ["Cu", "4a", 0, 0.2549, 0.5], ["Si", "4a", 0.0215, 0.4152, 0.9771], ["S", "4a", 0.3716, 0.4158, 0.8803], ["S", "4a", 0.3868, 0.0757, 0.8526], ["S", "4a", 0.3821, 0.2387, 0.3797]], "relaxed_in": "r²SCAN", "starting_structure": "a calculated one from the Open Quantum Materials Database"}, "ground_state": {"method": "r²SCAN", "program": "our DFT code", "energy_above_hull_meV_per_atom": 6, "magnetic_order": "none"}, "notes_on_the_results": {"notes": ["Part of Si 3p lies far down, among the s bands, which pull its lower mark down to −14.8 eV, and can pull its centre too, which comes out at −7.97 eV, so neither is given as a value.", "The rest of the states lies in shells that aren't named, such as most elements' outer s, or in no orbital, as between the atoms. At the conduction-band bottom it is so large that the named shells are a poor description. Most metals' empty p shells aren't projected on, so their neighbours' counts and shares take in part of that weight.", "The remaining notes are on the crystal's structure and ground state.", "The crystal's relaxation moved far from the starting structure."]}, "run_times": {"this_property": ["Our DFT code, r²SCAN single point with density of states (12 atoms, 5×5×5 k-mesh, 1,210-point k-mesh for the density of states): 48 s on 16 vCPUs (AMD EPYC)."]}}